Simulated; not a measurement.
{"material": "CuZn(110) on ZnTiO₃(0001) (ilmenite structure)", "family": "metal films on oxides and halides", "design": {"metal": "CuZn(110)", "substrate": "ZnTiO3(0001)"}, "interface": "CuZn(110) on ZnTiO₃(0001) (ilmenite structure)", "metal_structure": "caesium chloride", "model": "A clean film on a clean face, at 0 K. It is strained to a common cell with at least six of its atoms to a layer, and never to a smaller one or a multiple of that, even where the two lattices match, so it usually meets the face at many different sites. The work of adhesion is the work to part them, or twice the metal's surface energy if that is less. The contact angle follows from it by the Young–Dupré equation.", "method": "r²SCAN+rVV10 with PAW at 450 eV, in the DFT code. The learned potential PET-MAD searched for the face's reconstruction and the film's placing, and DFT relaxed the lowest that it found, with the ceramic's lower half held and the film's outer layers rigid. There is no dipole correction. Each material's crystal and surface energy, and an insulator's band edges, were calculated once beforehand, and aren't among this design's timed runs.", "check_against_measurements": {"summary": "The work of adhesion was compared with published wetting, mostly read at second hand (Harding 1970, Ogino 1973, Li 1992, Gladkikh 2015, and others). Nearly all is of liquid drops, whose works were divided by 0.78, the median ratio of the liquids' measured tensions to the calculated surface energies. On 46 pairs, changes were 0.73 J/m² off, against 0.84 for predicting none, but changes of substrate alone were no better than predicting none, and Fe, Co and Ni on silica came out about 1 J/m² too low. So the least change is supported only for a change of metal. A single contact angle, fitted to all pairs, does better, at 0.60. Pairs that reacted in the laboratory were left out, though some are allowed here, such as Ti on MgO. The angle was not scored, and the height and the barrier are unchecked. Three pairs that were found later, on Y₂O₃ and BaTiO₃, were missed by 0.4 to 0.6 J/m², and leave those figures nearly as they are. Only 16 of the listed crystals were compared, so the rest are unchecked, as are films of Sb, Bi and compounds.", "properties": {"work of adhesion": {"bar": "missed, with an error in a change of 0.73 J/m² where at most 0.45 was allowed, and 73% of signs right where 80% were needed", "least_change_taken_as_resolved": "0.8 J/m²"}}, "failed": {"a work of adhesion's change between two substrates": "an error in a change of 0.68 J/m², against a bar of 0.45 and 0.60 for predicting no change"}}, "warnings": ["There is no Hubbard U, and no spin unless the metal is a magnet, so electrons that pass to the oxide's cations are poorly described.", "The film is perfectly ordered, and none of its elements is let gather at a face. Its contact angle is only formal."], "work_of_adhesion_J_per_m2": 1.02, "work_to_part_J_per_m2": 1.02, "work_to_part_before_sides_relax_J_per_m2": 1.63, "work_to_part_by_PET_MAD_J_per_m2": 0.68, "given_back_as_sides_relax_J_per_m2": {"film": 0.22, "ceramic": 0.39}, "contact_angle_degrees": 112, "metal_surface_energy_J_per_m2": 1.61, "ceramic_surface_energy_mean_of_both_faces_J_per_m2": 0.95, "first_layer_above_highest_ceramic_atom_angstrom": 1.92, "first_layer_to_nearest_ceramic_atom": {"Cu–Zn": {"least_angstrom": 2.38, "mean_angstrom": 2.71, "film_atoms": 11, "film_atoms_near_the_least": 5, "near_means_within_angstrom": 0.35}, "Cu–O": {"least_angstrom": 2.62, "mean_angstrom": 2.99, "film_atoms": 11, "film_atoms_near_the_least": 4, "near_means_within_angstrom": 0.35}, "Cu–Ti": {"least_angstrom": 3.69, "mean_angstrom": 4.09, "film_atoms": 11, "film_atoms_near_the_least": 5, "near_means_within_angstrom": 0.35}, "Zn–Zn": {"least_angstrom": 2.42, "mean_angstrom": 2.71, "film_atoms": 11, "film_atoms_near_the_least": 6, "near_means_within_angstrom": 0.35}, "Zn–O": {"least_angstrom": 2.15, "mean_angstrom": 2.64, "film_atoms": 11, "film_atoms_near_the_least": 5, "near_means_within_angstrom": 0.35}, "Zn–Ti": {"least_angstrom": 3.04, "mean_angstrom": 3.75, "film_atoms": 11, "film_atoms_near_the_least": 2, "near_means_within_angstrom": 0.35}}, "in_the_top_angstrom_of_a_cell_of_the_bare_face": "1 Zn and 3 O", "area_angstrom2": 133.0, "film_principal_strains": [0.039, -0.0256], "angle_as_laid_between_film_shortest_in_plane_bond_and_face_shortest_repeat_degrees": 0.0, "k_mesh": [5, 1, 1], "electron_barrier_with_HSE06_edges_eV": 1.97, "ceramic_HSE06_gap_on_its_mesh_eV": 4.86, "barrier_range_over_the_middle_atoms_eV": 0.33, "barrier_definition": "The bulk's HSE06 conduction edge, lined up on the electrostatic potential at the slab's middle atoms, less the slab's r²SCAN+rVV10 Fermi level. The range is the span of those atoms' line-ups. That span is between single sites of a thin, relaxed slab, and isn't the mean's error. In 173 test designs the innermost atoms alone moved the mean by at most about 0.25 eV.", "bulk_HSE06_and_r2SCAN_edges_seconds_on_16_CPUs": 42, "crystals": ["ZnTiO₃ is indexed in R-3, with a = 5.060 Å, c = 13.821 Å, as DFT relaxed it. It started from the Materials Project's entry mp-14142, which PET-MAD relaxed first.", "CuZn is indexed in Pm-3m, with a = 2.906 Å, as DFT relaxed it. It started from the Crystallography Open Database's entry 9008814, which PET-MAD relaxed first."], "structure_relaxed_by_PET_MAD": {"cell_angstrom": [[5.06, 0.0, 0.0], [0.0, 26.291, 0.0], [0.0, 0.0, 26.922]], "elements": ["Zn", "Zn", "Zn", "Zn", "Zn", "Zn", "O", "O", "O", "O", "O", "O", "O", "O", "O", "O", "O", "O", "O", "O", "O", "O", "O", "O", "Ti", "Ti", "Ti", "Ti", "Ti", "Ti", "Ti", "Ti", "Ti", "Ti", "Ti", "Ti", "O", "O", "O", "O", "O", "O", "O", "O", "O", "O", "O", "O", "O", "O", "O", "O", "O", "O", "Zn", "Zn", "Zn", "Zn", "Zn", "Zn", "Zn", "Zn", "Zn", "Zn", "Zn", "Zn", "O", "O", "O", "O", "O", "O", "O", "O", "O", "O", "O", "O", "O", "O", "O", "O", "O", "O", "Ti", "Ti", "Ti", "Ti", "Ti", "Ti", "Ti", "Ti", "Ti", "Ti", "Ti", "Ti", "O", "O", "O", "O", "O", "O", "O", "O", "O", "O", "O", "O", "O", "O", "O", "O", "O", "O", "Zn", "Zn", "Zn", "Zn", "Zn", "Zn", "Zn", "Zn", "Zn", "Zn", "Zn", "Zn", "Zn", "Zn", "Zn", "Zn", "Zn", "Cu", "Cu", "Cu", "Cu", "Cu", "Cu", "Cu", "Cu", "Cu", "Cu", "Cu", "Zn", "Zn", "Zn", "Zn", "Zn", "Zn", "Zn", "Zn", "Zn", "Zn", "Zn", "Cu", "Cu", "Cu", "Cu", "Cu", "Cu", "Cu", "Cu", "Cu", "Cu", "Cu", "Zn", "Zn", "Zn", "Zn", "Zn", "Zn", "Zn", "Zn", "Zn", "Zn", "Zn", "Cu", "Cu", "Cu", "Cu", "Cu", "Cu", "Cu", "Cu", "Cu", "Cu", "Cu", "Zn", "Zn", "Zn", "Zn", "Zn", "Zn", "Zn", "Zn", "Zn", "Zn", "Zn", "Cu", "Cu", "Cu", "Cu", "Cu", "Cu", "Cu", "Cu", "Cu", "Cu", "Cu"], "positions_angstrom": [[0.001, 0.003, 5.5], [2.53, 4.385, 5.5], [0.001, 8.767, 5.5], [2.53, 13.149, 5.5], [0.001, 17.53, 5.5], [2.53, 21.912, 5.5], [0.886, 1.63, 5.746], [3.416, 6.012, 5.746], [0.886, 10.393, 5.746], [3.416, 14.775, 5.746], [0.886, 19.157, 5.746], [3.416, 23.539, 5.746], [0.681, 4.337, 5.747], [3.211, 8.719, 5.747], [0.681, 13.1, 5.747], [3.211, 17.482, 5.747], [0.681, 21.864, 5.747], [3.211, 26.246, 5.747], [3.498, 2.807, 5.749], [0.969, 7.189, 5.749], [3.498, 11.571, 5.749], [0.969, 15.952, 5.749], [3.498, 20.334, 5.749], [0.969, 24.716, 5.749], [2.531, 1.464, 6.578], [0.001, 5.846, 6.578], [2.531, 10.228, 6.578], [0.001, 14.61, 6.578], [2.531, 18.991, 6.578], [0.001, 23.373, 6.578], [5.059, 2.924, 7.065], [2.53, 7.306, 7.065], [5.059, 11.687, 7.065], [2.53, 16.069, 7.065], [5.059, 20.451, 7.065], [2.53, 24.833, 7.065], [1.673, 2.784, 7.934], [4.202, 7.166, 7.934], [1.673, 11.547, 7.934], [4.202, 15.929, 7.934], [1.673, 20.311, 7.934], [4.202, 24.693, 7.934], [4.108, 1.545, 7.933], [1.578, 5.926, 7.933], [4.108, 10.308, 7.933], [1.578, 14.69, 7.933], [4.108, 19.072, 7.933], [1.578, 23.453, 7.933], [1.817, 0.059, 7.935], [4.347, 4.441, 7.935], [1.817, 8.822, 7.935], [4.347, 13.204, 7.935], [1.817, 17.586, 7.935], [4.347, 21.968, 7.935], [0.0, 0.0, 8.788], [2.53, 4.382, 8.788], [0.0, 8.764, 8.788], [2.53, 13.145, 8.788], [0.0, 17.527, 8.788], [2.53, 21.909, 8.788], [2.501, 1.467, 9.503], [-0.031, 5.851, 9.511], [2.53, 10.232, 9.516], [0.015, 14.616, 9.511], [2.55, 18.948, 9.491], [0.001, 23.379, 9.498], [3.369, 3.049, 10.376], [0.832, 7.438, 10.417], [3.413, 11.828, 10.379], [0.881, 16.228, 10.41], [3.383, 20.578, 10.375], [0.85, 24.979, 10.388], [0.684, 1.376, 10.427], [3.221, 5.808, 10.427], [0.701, 10.153, 10.399], [3.262, 14.58, 10.378], [0.727, 18.93, 10.352], [3.244, 23.3, 10.396], [0.911, 4.278, 10.371], [3.452, 8.666, 10.442], [0.98, 13.058, 10.358], [3.524, 17.451, 10.418], [0.972, 21.82, 10.365], [3.441, 26.22, 10.428], [5.029, 2.932, 11.28], [2.465, 7.305, 11.328], [5.08, 11.724, 11.268], [2.553, 16.061, 11.291], [5.068, 20.424, 11.151], [2.512, 24.803, 11.27], [5.015, 26.276, 11.694], [2.479, 4.388, 11.673], [5.026, 8.806, 11.696], [2.559, 13.154, 11.691], [5.097, 17.497, 11.723], [2.53, 21.91, 11.698], [4.116, 4.188, 12.556], [1.602, 8.596, 12.614], [4.217, 13.037, 12.529], [1.685, 17.427, 12.571], [4.192, 21.731, 12.593], [1.591, 26.027, 12.703], [1.552, 3.02, 12.534], [4.076, 7.477, 12.723], [1.606, 11.796, 12.534], [4.139, 16.183, 12.634], [1.555, 20.552, 12.592], [4.07, 24.912, 12.538], [4.376, 1.45, 12.681], [1.749, 5.858, 12.573], [4.373, 10.284, 12.61], [1.839, 14.659, 12.526], [4.444, 19.085, 12.591], [1.798, 23.372, 12.544], [2.47, 1.452, 13.174], [4.965, 5.775, 13.233], [2.509, 10.214, 13.163], [5.115, 14.583, 13.281], [2.611, 18.997, 13.244], [5.023, 23.416, 13.284], [1.289, 6.094, 15.3], [2.874, 3.577, 15.061], [2.318, 10.994, 15.473], [4.06, 8.15, 14.771], [0.59, 12.995, 15.324], [1.76, 17.857, 15.315], [3.796, 15.918, 15.12], [5.141, 20.574, 14.145], [1.628, 25.234, 14.718], [3.246, 22.706, 15.285], [4.66, 27.585, 14.995], [3.788, 5.833, 15.504], [0.346, 3.737, 15.433], [4.81, 10.549, 15.219], [1.569, 8.62, 15.208], [3.157, 13.44, 15.347], [4.305, 18.434, 15.357], [1.26, 15.391, 15.43], [2.469, 20.281, 15.444], [4.181, 25.032, 15.355], [0.728, 22.76, 15.501], [2.131, 27.569, 15.544], [2.56, 7.231, 17.266], [4.64, 4.874, 17.493], [3.999, 11.982, 17.259], [0.836, 9.66, 17.348], [2.177, 14.361, 17.42], [3.392, 19.126, 17.464], [0.258, 16.851, 17.262], [1.799, 21.628, 17.394], [3.19, 26.352, 17.364], [4.787, 23.881, 17.452], [1.193, 28.724, 17.422], [2.121, 4.755, 17.252], [3.761, 28.795, 17.24], [3.391, 9.544, 17.271], [5.078, 7.357, 17.188], [1.451, 12.038, 17.474], [2.798, 16.715, 17.312], [4.688, 14.419, 17.313], [0.86, 19.272, 17.255], [2.23, 24.119, 17.112], [4.349, 21.369, 17.138], [0.628, 26.253, 17.082], [1.01, 6.029, 19.367], [2.85, 3.639, 19.367], [2.39, 10.809, 19.367], [4.23, 8.419, 19.367], [0.55, 13.199, 19.367], [1.93, 17.979, 19.367], [3.77, 15.589, 19.367], [5.15, 20.369, 19.367], [1.47, 25.149, 19.367], [3.31, 22.759, 19.367], [4.69, 27.539, 19.367], [3.54, 6.029, 19.367], [0.32, 3.639, 19.367], [4.92, 10.809, 19.367], [1.7, 8.419, 19.367], [3.08, 13.199, 19.367], [4.46, 17.979, 19.367], [1.24, 15.589, 19.367], [2.62, 20.369, 19.367], [4.0, 25.149, 19.367], [0.78, 22.759, 19.367], [2.16, 27.539, 19.367], [2.62, 7.224, 21.422], [4.46, 4.834, 21.422], [4.0, 12.004, 21.422], [0.78, 9.614, 21.422], [2.16, 14.394, 21.422], [3.54, 19.174, 21.422], [0.32, 16.784, 21.422], [1.7, 21.564, 21.422], [3.08, 26.344, 21.422], [4.92, 23.954, 21.422], [1.24, 28.734, 21.422], [1.93, 4.834, 21.422], [3.77, 28.734, 21.422], [3.31, 9.614, 21.422], [5.15, 7.224, 21.422], [1.47, 12.004, 21.422], [2.85, 16.784, 21.422], [4.69, 14.394, 21.422], [1.01, 19.174, 21.422], [2.39, 23.954, 21.422], [4.23, 21.564, 21.422], [0.55, 26.344, 21.422]]}, "structure_relaxed_by_DFT": {"cell_angstrom": [[5.06, 0.0, 0.0], [0.0, 26.291, 0.0], [0.0, 0.0, 26.922]], "elements": ["Zn", "Zn", "Zn", "Zn", "Zn", "Zn", "O", "O", "O", "O", "O", "O", "O", "O", "O", "O", "O", "O", "O", "O", "O", "O", "O", "O", "Ti", "Ti", "Ti", "Ti", "Ti", "Ti", "Ti", "Ti", "Ti", "Ti", "Ti", "Ti", "O", "O", "O", "O", "O", "O", "O", "O", "O", "O", "O", "O", "O", "O", "O", "O", "O", "O", "Zn", "Zn", "Zn", "Zn", "Zn", "Zn", "Zn", "Zn", "Zn", "Zn", "Zn", "Zn", "O", "O", "O", "O", "O", "O", "O", "O", "O", "O", "O", "O", "O", "O", "O", "O", "O", "O", "Ti", "Ti", "Ti", "Ti", "Ti", "Ti", "Ti", "Ti", "Ti", "Ti", "Ti", "Ti", "O", "O", "O", "O", "O", "O", "O", "O", "O", "O", "O", "O", "O", "O", "O", "O", "O", "O", "Zn", "Zn", "Zn", "Zn", "Zn", "Zn", "Zn", "Zn", "Zn", "Zn", "Zn", "Zn", "Zn", "Zn", "Zn", "Zn", "Zn", "Cu", "Cu", "Cu", "Cu", "Cu", "Cu", "Cu", "Cu", "Cu", "Cu", "Cu", "Zn", "Zn", "Zn", "Zn", "Zn", "Zn", "Zn", "Zn", "Zn", "Zn", "Zn", "Cu", "Cu", "Cu", "Cu", "Cu", "Cu", "Cu", "Cu", "Cu", "Cu", "Cu", "Zn", "Zn", "Zn", "Zn", "Zn", "Zn", "Zn", "Zn", "Zn", "Zn", "Zn", "Cu", "Cu", "Cu", "Cu", "Cu", "Cu", "Cu", "Cu", "Cu", "Cu", "Cu", "Zn", "Zn", "Zn", "Zn", "Zn", "Zn", "Zn", "Zn", "Zn", "Zn", "Zn", "Cu", "Cu", "Cu", "Cu", "Cu", "Cu", "Cu", "Cu", "Cu", "Cu", "Cu"], "positions_angstrom": [[0.001, 0.003, 5.5], [2.53, 4.385, 5.5], [0.001, 8.767, 5.5], [2.53, 13.149, 5.5], [0.001, 17.53, 5.5], [2.53, 21.912, 5.5], [0.886, 1.63, 5.746], [3.416, 6.012, 5.746], [0.886, 10.393, 5.746], [3.416, 14.775, 5.746], [0.886, 19.157, 5.746], [3.416, 23.539, 5.746], [0.681, 4.337, 5.747], [3.211, 8.719, 5.747], [0.681, 13.1, 5.747], [3.211, 17.482, 5.747], [0.681, 21.864, 5.747], [3.211, 26.246, 5.747], [3.498, 2.807, 5.749], [0.969, 7.189, 5.749], [3.498, 11.571, 5.749], [0.969, 15.952, 5.749], [3.498, 20.334, 5.749], [0.969, 24.716, 5.749], [2.531, 1.464, 6.578], [0.001, 5.846, 6.578], [2.531, 10.228, 6.578], [0.001, 14.61, 6.578], [2.531, 18.991, 6.578], [0.001, 23.373, 6.578], [5.059, 2.924, 7.065], [2.53, 7.306, 7.065], [5.059, 11.687, 7.065], [2.53, 16.069, 7.065], [5.059, 20.451, 7.065], [2.53, 24.833, 7.065], [1.673, 2.784, 7.934], [4.202, 7.166, 7.934], [1.673, 11.547, 7.934], [4.202, 15.929, 7.934], [1.673, 20.311, 7.934], [4.202, 24.693, 7.934], [4.108, 1.545, 7.933], [1.578, 5.926, 7.933], [4.108, 10.308, 7.933], [1.578, 14.69, 7.933], [4.108, 19.072, 7.933], [1.578, 23.453, 7.933], [1.817, 0.059, 7.935], [4.347, 4.441, 7.935], [1.817, 8.822, 7.935], [4.347, 13.204, 7.935], [1.817, 17.586, 7.935], [4.347, 21.968, 7.935], [0.0, 0.0, 8.788], [2.53, 4.382, 8.788], [0.0, 8.764, 8.788], [2.53, 13.145, 8.788], [0.0, 17.527, 8.788], [2.53, 21.909, 8.788], [2.491, 1.465, 9.514], [-0.031, 5.851, 9.52], [2.53, 10.223, 9.529], [0.012, 14.613, 9.521], [2.545, 18.938, 9.511], [-0.005, 23.368, 9.511], [3.367, 3.054, 10.352], [0.834, 7.444, 10.399], [3.414, 11.834, 10.346], [0.878, 16.225, 10.396], [3.373, 20.574, 10.364], [0.837, 24.986, 10.354], [0.665, 1.374, 10.405], [3.218, 5.804, 10.403], [0.692, 10.15, 10.371], [3.255, 14.579, 10.355], [0.713, 18.925, 10.338], [3.225, 23.29, 10.364], [0.914, 4.272, 10.345], [3.462, 8.654, 10.418], [0.982, 13.054, 10.33], [3.531, 17.43, 10.404], [0.961, 21.8, 10.346], [3.432, 26.216, 10.406], [5.029, 2.933, 11.266], [2.465, 7.302, 11.316], [5.081, 11.716, 11.25], [2.539, 16.053, 11.284], [5.053, 20.415, 11.156], [2.5, 24.794, 11.244], [5.006, 26.269, 11.686], [2.48, 4.388, 11.664], [5.027, 8.801, 11.694], [2.556, 13.148, 11.668], [5.087, 17.495, 11.732], [2.507, 21.902, 11.692], [4.116, 4.187, 12.53], [1.606, 8.606, 12.583], [4.209, 13.03, 12.499], [1.684, 17.436, 12.534], [4.172, 21.736, 12.576], [1.582, 26.025, 12.661], [1.547, 3.014, 12.498], [4.076, 7.48, 12.716], [1.602, 11.788, 12.489], [4.132, 16.176, 12.659], [1.531, 20.561, 12.588], [4.057, 24.905, 12.503], [4.372, 1.447, 12.675], [1.75, 5.863, 12.536], [4.368, 10.289, 12.575], [1.841, 14.653, 12.501], [4.425, 19.067, 12.565], [1.771, 23.375, 12.493], [2.452, 1.445, 13.165], [4.97, 5.763, 13.245], [2.51, 10.222, 13.172], [5.126, 14.548, 13.282], [2.599, 19.01, 13.249], [5.012, 23.421, 13.277], [1.269, 6.067, 15.304], [2.879, 3.571, 15.077], [2.334, 10.991, 15.461], [4.07, 8.174, 14.757], [0.631, 13.033, 15.319], [1.809, 17.898, 15.33], [3.764, 15.971, 14.982], [5.108, 20.656, 14.189], [1.605, 25.247, 14.711], [3.26, 22.751, 15.281], [4.671, 27.606, 14.915], [3.782, 5.834, 15.471], [0.351, 3.73, 15.394], [4.834, 10.586, 15.203], [1.567, 8.613, 15.2], [3.194, 13.457, 15.294], [4.35, 18.442, 15.332], [1.253, 15.428, 15.386], [2.533, 20.304, 15.419], [4.154, 25.082, 15.335], [0.748, 22.844, 15.476], [2.139, 27.569, 15.522], [2.57, 7.252, 17.209], [4.646, 4.876, 17.451], [4.009, 12.006, 17.218], [0.86, 9.664, 17.318], [2.163, 14.358, 17.36], [3.412, 19.122, 17.434], [0.271, 16.867, 17.196], [1.838, 21.644, 17.34], [3.185, 26.361, 17.329], [4.767, 23.884, 17.417], [1.211, 28.742, 17.376], [2.129, 4.776, 17.245], [3.786, 28.784, 17.222], [3.426, 9.556, 17.237], [5.086, 7.366, 17.159], [1.454, 12.04, 17.443], [2.828, 16.694, 17.264], [4.675, 14.451, 17.28], [0.892, 19.284, 17.246], [2.221, 24.132, 17.119], [4.403, 21.344, 17.025], [0.613, 26.282, 17.078], [1.013, 6.034, 19.317], [2.853, 3.644, 19.317], [2.393, 10.814, 19.317], [4.233, 8.424, 19.317], [0.553, 13.204, 19.317], [1.933, 17.985, 19.317], [3.773, 15.595, 19.317], [5.153, 20.375, 19.317], [1.473, 25.155, 19.317], [3.313, 22.765, 19.317], [4.693, 27.545, 19.317], [3.543, 6.034, 19.317], [0.323, 3.644, 19.317], [4.923, 10.814, 19.317], [1.703, 8.424, 19.317], [3.083, 13.204, 19.317], [4.463, 17.984, 19.317], [1.243, 15.594, 19.317], [2.623, 20.375, 19.317], [4.003, 25.155, 19.317], [0.783, 22.765, 19.317], [2.163, 27.545, 19.317], [2.623, 7.229, 21.372], [4.463, 4.839, 21.372], [4.003, 12.009, 21.372], [0.783, 9.619, 21.372], [2.163, 14.4, 21.372], [3.543, 19.18, 21.372], [0.323, 16.79, 21.372], [1.703, 21.57, 21.372], [3.083, 26.35, 21.372], [4.923, 23.96, 21.372], [1.243, 28.74, 21.372], [1.933, 4.839, 21.372], [3.773, 28.74, 21.372], [3.313, 9.619, 21.372], [5.153, 7.229, 21.372], [1.473, 12.009, 21.372], [2.853, 16.79, 21.372], [4.693, 14.4, 21.372], [1.013, 19.18, 21.372], [2.393, 23.96, 21.372], [4.233, 21.57, 21.372], [0.553, 26.35, 21.372]]}, "notes_on_the_results": {"warnings": ["The ceramic's top, from which the height is taken, is at its highest Zn, and 0.50 Å above the bare face's. Of the atoms in its outer 1 Å, 6 of 6 Zn have risen by 0.38 to 0.50 Å and 4 of 18 O have risen by 0.11 to 0.17 Å. The rest have kept their heights within 0.1 Å."]}, "run_times": ["search of a film's placings with PET-MAD (208 atoms): 344 s on 16 vCPUs (AMD EPYC).", "r²SCAN+rVV10 relaxation of a slab, 5 runs (88 to 208 atoms): 67 to 1,020 s each on 16 vCPUs (AMD EPYC, Intel Xeon).", "r²SCAN+rVV10 levels of a slab (208 atoms): 254 s on 16 vCPUs (AMD EPYC)."]}